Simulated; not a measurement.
{"formula": "MnRuRhSb", "space_group": "F-43m", "property": "Mössbauer parameters", "of": {"nucleus": "121Sb"}, "method": {"name": "r²SCAN", "program": "dft", "known_error": "In our tests its isomer shifts missed 16 measured ones by 0.5 mm/s on average, and its quadrupole couplings missed 83 measured ones of various elements, three of them Sb's, by 10% in the median."}, "notes": ["The parameters are for atoms at rest. Velocities are for the γ ray of 37.13 keV.", "The hyperfine field rests on the calculated magnetic order, leaves out its orbital and dipolar parts, and isn't given as a value. At Sb in Pd₂MnSb it was 15% too large (Phys. Rev. C 13, OSTI 7362589).", "The isomer shift is against InSb, from the density at the nucleus by a straight line that is fitted to the measured shifts of 16 sites. In our tests that line put InSb itself at +0.47 mm/s, and not at zero. How well it ranks similar crystals hasn't been tested.", "The values leave out spin–orbit coupling.", "The remaining notes are on the crystal's structure and ground state.", "r²SCAN can give a metal moments that are too large, or that the real one lacks, and can choose the wrong order."], "values": {"sites": {"Sb": {"isomer_shift_mm_per_s": 3.67, "quadrupole_coupling_mm_per_s": 0, "contact_hyperfine_field_T": null}}}, "structure": {"cell": {"a": 6.238}, "sites": [["Mn", "4a", 0, 0, 0], ["Ru", "4c", 0.25, 0.25, 0.25], ["Rh", "4d", 0.75, 0.75, 0.75], ["Sb", "4b", 0.5, 0.5, 0.5]], "relaxed_in": "r²SCAN", "starting_structure": "a calculated one from the Alexandria database"}, "ground_state": {"method": "r²SCAN", "program": "dft", "energy_above_hull_meV_per_atom": 16, "magnetic_order": "ferromagnetic"}, "notes_on_the_results": {"notes": ["At Sb the calculation gives a contact hyperfine field of +33.5 T, counted as positive along the crystal's net spin moment.", "By Löwdin's projections, Sb's valence shell holds 1.46 s and 3.42 p electrons. These counts move charge from anions to cations, so they compare only between sites with like neighbours, and to about 0.03 electron. In a few test crystals an s electron was worth about −19 mm/s of shift, and a p electron +1."]}, "run_times": {"this_property": ["r²SCAN single point with electric field gradients (4 atoms, 25×25×25 k-mesh, spin-polarised): 45 s on 16 vCPUs (AMD EPYC).", "r²SCAN single point with electric field gradients (4 atoms, 19×19×19 k-mesh, spin-polarised): 79 s on 4 vCPUs (AMD EPYC).", "r²SCAN single point (4 atoms, 15×15×15 k-mesh, spin-polarised): 51 s on 4 vCPUs (AMD EPYC).", "Together these used 21 vCPU-minutes."]}}